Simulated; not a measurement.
{"formula": "Sr2Cu2TeSF2", "space_group": "P4mm", "property": "large polarons", "method": {"name": "r²SCAN, by Fröhlich's model and Feynman's solution of it, from the band masses, the Born charges and the vibrations at Γ", "program": "dft", "known_error": "In our tests on six simple semiconductors and halides, the electrons' coupling lay within 20% of the value that follows from measurements in five (listed by Devreese, arXiv:cond-mat/0004497) and was half of it in CuCl (whose measured phonon we took from memory), and holes, edges of d or f bands and compounds of Pb, Bi or Po weren't tested."}, "notes": ["Spin–orbit coupling is left out. Where an edge is made of the levels of Te, other than s levels, it can change that carrier's mass severalfold, and the other values change with the mass.", "Masses are in electron masses, at the polar phonons' energy from each band edge, and α is the Fröhlich coupling. The model leaves out short-range forces, which can trap a carrier whatever its α.", "The remaining notes are on the crystal's structure and ground state.", "r²SCAN puts Cu's and Ag's filled d levels too high, so such a compound's gap is typically 0.6 to 1.1 eV too narrow, and can close.", "With spin–orbit coupling a gap in r²SCAN is usually too narrow, so it needn't be nearer the real one than the gap without."], "structure": {"cell": {"a": 4.077, "c": 9.024}, "sites": [["Sr", "1a", 0, 0, 0], ["Sr", "1b", 0.5, 0.5, 0.3121], ["Cu", "2c", 0.5, 0, 0.6976], ["Te", "1a", 0, 0, 0.5072], ["S", "1b", 0.5, 0.5, 0.8406], ["F", "2c", 0.5, 0, 0.1573]], "relaxed_in": "r²SCAN", "starting_structure": "a calculated one from the Open Quantum Materials Database"}, "values": {"electron_frohlich_coupling": 1.39, "electron_polaron_binding_meV": 44, "electron_polaron_mass_m_e": 0.48, "hole_frohlich_coupling": null, "hole_polaron_binding_meV": null, "hole_polaron_mass_m_e": null, "mean_longitudinal_polar_phonon_meV": 31}, "ground_state": {"method": "r²SCAN", "program": "dft", "energy_above_hull_meV_per_atom": 39, "magnetic_order": "none"}, "notes_on_the_results": {"notes": ["ε∞ is 5.49 and ε₀ is 12.6, and 1/ε∞ − 1/ε₀, as a mean over directions, is 0.105. The longitudinal polar modes that screen most lie between 17 and 45 meV.", "Electrons, at Γ: the conductivity mass is 0.38, and α uses ⟨√m⟩² = 0.38. Summed over the polar modes, α is 1.39, and with a mean phonon of 31 meV the length √(ħ/2mω) is 18.0 Å. The polaron is bound by 43.8 meV, and its mass is 0.48.", "Holes, at Γ: their bands are flat in some direction, so they have no mass, and the model doesn't apply."]}, "run_times": {"this_property": ["r²SCAN DFPT Γ-point phonons, permittivity and Born charges with their ground state (8 atoms, 100 k-points, further k-points of its own for the field's response): 27 s on 16 vCPUs (Intel Xeon).", "r²SCAN single point with band energies (8 atoms, 64 k-points, bands at 49 k-points): 22 s on 4 vCPUs (Intel Xeon).", "Together these used 8.7 vCPU-minutes."]}}